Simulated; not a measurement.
{"formula": "Cs4TlF5", "space_group": "I4", "property": "relaxed structure and formation energy", "method": {"name": "r²SCAN", "program": "our DFT code", "known_error": "On oxides and halides in our tests, it missed measured formation enthalpies by 0.07 eV per atom and volumes by 1% on average. Its competing phases and elements may have used any of our builds. Put on one zero, their energies agreed within 0.13 meV per atom in nine of ten, but about one magnetic run in fifty ended in another state."}, "notes": ["The values with spin–orbit coupling rest on a further run, with no atom moved. All the others leave it out. In our tests on six compounds, our DFT code and VASP differed by 0.01 eV per atom on average in the coupling's effect on the formation energy.", "The hull is built from a list of measured and predicted phases of these elements, in the same method. Most of those were relaxed by a learned potential and then loosely by DFT, which in a few left the potential's cell as it was.", "Without spin–orbit coupling, which lowers free atoms of Tl, Pb, Bi and Po, the cohesive energy is too high.", "A label such as F1 counts that element's sites, in the structure's order.", "The formation energy is relative to bcc Cs, hcp Tl and F₂ molecules.", "Our list of phases has no other structure of this formula, so none was compared.", "Without spin–orbit coupling, the gap in r²SCAN of a halide of Tl or Pb is typically about 10% too narrow.", "With spin–orbit coupling a gap in r²SCAN is usually too narrow, so it needn't be nearer the real one than the gap without."], "values": {"formation_energy_eV_per_atom": -2.654, "energy_above_hull_meV_per_atom": 12, "cohesive_energy_eV_per_atom": 3.57, "band_gap_eV": 5.15, "gap_is_direct": false, "least_direct_gap_eV": 5.25, "density_g_per_cm3": 5.3, "volume_Å3_per_atom": 26.03, "magnetic_order": "none", "formation_energy_with_spin_orbit_eV_per_atom": -2.638, "band_gap_with_spin_orbit_eV": 4.77, "least_direct_gap_with_spin_orbit_eV": 4.81, "dimensions_of_bonding": 3, "is_polar": true, "nearest_neighbours_Å": {"Tl–F": 2.37, "Cs–F": 2.95}, "neighbours": {"Cs": "6 F at 2.95 to 3.06 Å [CsF₆ octahedron, angles 74 to 103°]", "Tl": "5 F (1 at 2.37 and 4 at 2.82 Å)", "F1": "1 Tl at 2.37 Å and 4 Cs at 3.00 Å", "F2": "1 Tl at 2.82 Å and 5 Cs at 2.95 to 3.06 Å"}, "lowest_mixture_of_other_formulas": [{"formula": "Cs3TlF4", "space_group": "R3m", "share_of_atoms": 0.8, "formation_energy_eV_per_atom": -2.619, "structure_is_by_analogy": true}, {"formula": "CsF", "space_group": "Fm-3m", "share_of_atoms": 0.2, "formation_energy_eV_per_atom": -2.856, "structure_is_from": "the Materials Project"}], "energy_above_that_mixture_meV_per_atom": 12}, "structure": {"cell": {"a": 9.288, "c": 6.036}, "sites": [["Cs", "8c", 0.0994, 0.2966, 0], ["Tl", "2a", 0, 0, 0.5167], ["F", "2a", 0, 0, 0.1236], ["F", "8c", 0.0939, 0.2889, 0.4974]], "relaxed_in": "r²SCAN", "before_relaxation": {"source": "a calculated one from the Alexandria database", "space_group": "I4", "cell": {"a": 9.475, "c": 6.126}, "sites": [["Cs", "8c", 0.1009, 0.2977, 0], ["Tl", "2a", 0, 0, 0.4995], ["F", "2a", 0, 0, 0.0994], ["F", "8c", 0.0947, 0.2905, 0.4989]]}}, "notes_on_the_results": {"notes": ["DFT reaches this structure both by itself and after a learned potential has taken the relaxation's first steps. No distortion of lower symmetry was looked for, except any that an order of spins or orbitals brings, so the crystal may be unstable against one.", "The relaxed crystal is itself among the listed phases, one from Alexandria.", "No moments survive from a start with parallel spins.", "The band gap is indirect, from the zone-boundary point k = (0.5, 0.5, 0.5) to the zone-boundary point k = (0.5, 0.5, 0). The least direct gap lies at the zone-boundary point k = (0.5, 0, 0.5). Here k is in the reciprocal axes of the conventional cell."]}, "run_times": {"relaxation_and_ground_state": ["The learned potential PET-MAD, first guess at the structure, which DFT may not use (10 atoms): 14 s on 4 vCPUs (Intel Xeon).", "Our DFT code, r²SCAN single point, 4 runs (10 atoms): from 11 s (32 k-points, spin-polarised) to 14 s (32 k-points) on 4 vCPUs, summing to 50 s.", "Our DFT code, r²SCAN relaxation, 2 runs (10 atoms, 32 k-points, 5 steps): 13 to 15 s each on 4 vCPUs (AMD EPYC).", "Our DFT code, r²SCAN single point with band energies, 2 runs (10 atoms, 32 k-points): 15 s (bands at 20 k-points) and 18 s (bands at 42 k-points) on 4 vCPUs (Intel Xeon).", "Our DFT code, r²SCAN+SOC single point with band energies, 2 runs (10 atoms, 32 k-points): 5 s (with a search for the band edges over many further k-points) and 9 s (bands at 10 k-points) on 16 vCPUs (AMD EPYC).", "Together these used 12 vCPU-minutes."]}}